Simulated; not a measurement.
{"material": "amorphous SiO₂/largely crystalline HfO₂ with an oxide layer of 50% Lu and 50% Tl", "family": "dipole layers between amorphous silica and largely crystalline hafnia", "design": {"dopant": "Tl", "codopant": "Lu", "share": 50}, "added_cations_1e14_per_cm2": {"Lu": 3.63, "Tl": 3.63}, "method": "Learned potentials made this structure. NEP89 quenched the two films, and PET-MAD relaxed them, and then, with every mass set to 25 u, melted the middle of the stack at 5000 K, held it at 3200 K for 4.5 ps, cooled it to 1400 K in 9 ps and then to 100 K, and relaxed it. r²SCAN at 500 eV (PAW, Γ point, dipole correction) then relaxed it for up to 12 steps, towards 0.12 eV/Å. Atoms tagged 0 stayed where the potentials put them, and those tagged 2 moved as one body. The undoped stacks' and crystalline oxides' values were calculated beforehand in the DFT code, with the same PAW files. A threshold shift is the vacuum step of a blank, which is the same stack with a layer of HfO₂, less this stack's.", "check_against_measurements": "This method missed its check: for six elements, differences between mean shifts were 0.32 V off, where 0.25 was allowed and predicting no change gives 0.44. That supports a large change's direction, and not its size. The other quantities are unchecked. No measured shift was compared for Lu. No measured shift was compared for Tl.", "limits": "There is no silicon channel, gate metal or fixed charge, and the layer was put at the interface by hand. The potentials have no explicit long-range electrostatics. PET-MAD's energies favour large dipoles more than r²SCAN's do, so it probably exaggerates differences between layers. The slab's free faces can set its gap. The melt's height is fixed by an assumed volume for each oxide, which the added thickness mostly repeats.", "note": "This is one small glass. Its step scatters from glass to glass by 0.6 to 1.2 V, depending on the layer, so only the mean of many is a prediction. A state's shares are as the DFT code divides it among the atoms, and another division would give other shares.", "zero_of_the_shifts": "The blank only adds HfO₂ to HfO₂, which should shift nothing, yet its vacuum step lies 0.26 ± 0.05 V from that of the stack with no layer, for an unknown cause. So the zero of these shifts is unsure by about that much, and those from the blank were mostly more negative than the measured ones.", "threshold_shift_of_all_cells_V": {"mean": -0.734, "standard_error": 0.084, "cells": 125, "mean_from_the_stack_with_no_layer": -0.454}, "r2SCAN": {"vacuum_step_hafnia_less_silica_eV": -0.769, "slab_gap_eV": 3.361, "highest_filled_state_shares": {"O": 0.62, "Si": 0.0, "Hf": 0.04, "Tl": 0.31, "Lu": 0.02}, "lowest_empty_state_shares": {"O": 0.32, "Si": 0.02, "Hf": 0.02, "Tl": 0.61, "Lu": 0.02}, "threshold_shift_V": -0.849, "largest_force_left_eV_per_angstrom": 0.103, "dopants": {"Lu": {"effective_coordination_number": 5.32, "oxygen_bond_angstrom": 2.212, "share_of_its_oxygens_on_Si": 0.56, "share_of_its_oxygens_on_Hf": 0.61}, "Tl": {"effective_coordination_number": 4.74, "oxygen_bond_angstrom": 2.747, "share_of_its_oxygens_on_Si": 0.58, "share_of_its_oxygens_on_Hf": 0.68}}, "Si_O_Si_bridges": 41, "oxygens_on_one_Si": 14, "O_O_bonds": 0}, "structure_from_the_learned_potentials": {"cell_angstrom": [10.5, 10.5, 29.0], "elements": "O O O O O O Si Si O Si Si O Si Si O O O Si O O O O O Si O Si O O O O O O Si O O Si Si Si O Si O O O O Si O O O Si O O Si Si Si O Si O O O Si O Si O O O Si O O O Si O O O Hf O Hf O O Hf O O O O O Hf Hf O O O O O O Hf O Hf O O O O Hf O O O O O O Hf Hf Hf Hf O O Hf O O O Hf Hf O O O Hf O O O Hf Hf Hf O Hf O O O Hf Hf O O Hf O O O O O Hf O Tl Lu O Tl O Lu Tl Lu O O O O O Tl Lu", "tags": "0100101101011100000011111000011001011101100101010000111000100011111111112112211222121222121121121111222111121211222221222121222221211211121121111111111111111111", "positions_angstrom": [[6.141, 8.973, 7.296], [7.2, 6.18, 14.46], [9.391, 1.949, 9.056], [10.166, 5.298, 6.25], [0.937, 7.766, 9.877], [6.963, 2.756, 8.409], [8.336, 3.258, 9.21], [1.472, 7.94, 11.411], [1.742, 6.793, 5.478], [4.431, 8.666, 10.465], [8.683, 5.002, 6.856], [8.768, 0.472, 11.04], [8.011, 1.268, 12.268], [4.886, 10.182, 15.525], [5.403, 3.307, 6.451], [3.148, 7.397, 7.655], [1.824, 9.548, 7.979], [3.17, 6.574, 6.25], [3.683, 3.306, 8.429], [4.172, 9.455, 9.046], [5.333, 9.607, 11.439], [6.816, 2.273, 11.858], [5.763, 4.162, 13.332], [3.339, 3.573, 10.029], [5.261, 7.295, 10.16], [0.199, 6.823, 6.001], [8.494, 9.266, 6.572], [4.538, 7.1, 5.522], [6.724, 8.22, 5.001], [4.41, 2.983, 11.191], [9.455, 1.754, 12.917], [7.877, 6.436, 6.635], [0.592, 8.653, 8.566], [1.88, 3.099, 10.349], [10.077, 9.801, 9.05], [9.018, 0.403, 9.457], [6.897, 4.558, 14.511], [6.16, 9.417, 12.825], [7.638, 0.006, 8.81], [5.832, 3.557, 11.79], [7.255, 0.112, 13.124], [3.407, 5.007, 6.502], [8.854, 4.558, 8.43], [1.266, 6.532, 12.284], [5.357, 8.448, 5.939], [10.344, 2.656, 20.193], [4.016, 9.436, 6.281], [1.875, 1.281, 13.095], [8.147, 7.855, 5.79], [7.968, 3.675, 6.171], [6.979, 1.038, 6.463], [7.304, 10.127, 7.284], [2.493, 1.316, 14.598], [5.115, 5.722, 9.901], [6.972, 8.028, 12.678], [4.506, 4.257, 7.418], [0.11, 7.644, 7.402], [5.345, 5.358, 8.331], [5.16, 9.384, 14.099], [3.329, 9.028, 7.73], [9.567, 7.525, 5.022], [6.842, 2.643, 6.799], [8.671, 3.557, 10.731], [9.16, 6.496, 12.709], [3.074, 8.253, 11.254], [8.08, 7.304, 13.628], [3.606, 5.199, 10.264], [1.703, 2.603, 15.297], [6.159, 4.835, 10.812], [0.046, 5.723, 13.037], [0.159, 5.379, 14.63], [0.696, 9.065, 12.207], [10.296, 3.634, 23.997], [0.487, 1.271, 16.766], [1.782, 8.176, 18.697], [10.294, 10.325, 22.472], [5.045, 9.206, 22.184], [6.817, 7.859, 20.121], [5.179, 6.553, 19.872], [5.044, 6.484, 21.985], [5.045, 3.955, 22.175], [6.793, 3.635, 23.994], [3.174, 2.702, 20.02], [8.544, 9.21, 22.179], [4.859, 1.663, 19.906], [6.794, 5.073, 22.465], [10.297, 6.441, 23.937], [10.292, 1.191, 23.949], [6.833, 5.28, 20.291], [1.544, 9.205, 22.18], [10.233, 5.273, 20.336], [1.116, 5.452, 18.152], [1.544, 7.732, 23.569], [3.192, 0.065, 20.332], [10.034, 3.294, 14.614], [8.546, 3.96, 22.183], [8.265, 3.053, 18.803], [9.615, 1.038, 15.263], [8.597, 5.541, 18.195], [3.262, 9.596, 18.39], [5.052, 1.234, 21.988], [8.545, 6.487, 21.982], [3.292, 8.881, 23.999], [6.861, 0.454, 20.178], [3.292, 5.763, 20.234], [4.801, 0.442, 18.357], [6.855, 4.362, 18.01], [1.545, 2.486, 23.574], [8.446, 6.724, 19.838], [5.044, 7.734, 23.572], [4.591, 8.274, 19.008], [5.606, 3.114, 18.859], [10.297, 5.071, 22.466], [3.295, 6.438, 23.941], [1.549, 6.482, 21.983], [10.293, 8.882, 23.996], [3.294, 10.319, 22.471], [10.369, 9.273, 18.651], [6.794, 6.441, 23.94], [6.795, 8.883, 23.998], [8.546, 1.239, 21.988], [1.573, 1.578, 19.912], [1.546, 3.952, 22.179], [1.523, 0.236, 18.285], [3.296, 3.632, 23.996], [3.296, 5.071, 22.466], [8.544, 7.737, 23.567], [5.046, 2.487, 23.57], [3.297, 1.19, 23.94], [8.735, 1.444, 19.86], [1.541, 1.232, 21.991], [10.174, 7.759, 19.984], [8.39, 8.689, 18.155], [6.795, 10.325, 22.473], [10.154, 4.039, 18.56], [10.296, 0.044, 20.34], [9.899, 3.298, 16.564], [8.545, 2.487, 23.574], [3.86, 9.306, 16.437], [1.216, 2.667, 18.135], [6.799, 1.192, 23.948], [0.004, 9.274, 16.655], [5.578, 5.932, 18.017], [1.4, 6.501, 19.806], [1.656, 0.122, 15.337], [4.747, 6.732, 15.887], [0.238, 10.42, 13.675], [8.789, 8.442, 14.524], [1.343, 7.241, 16.03], [6.43, 4.215, 16.008], [0.042, 2.68, 11.16], [2.955, 4.517, 13.448], [8.498, 9.804, 16.137], [4.078, 1.081, 15.007], [0.213, 4.15, 12.603], [9.356, 0.674, 18.03], [6.34, 10.176, 16.294], [8.214, 3.753, 14.122], [3.205, 3.996, 17.499], [6.438, 9.434, 18.697]]}, "structure_after_r2SCAN": {"cell_angstrom": [10.5, 10.5, 29.0], "elements": "O O O O O O Si Si O Si Si O Si Si O O O Si O O O O O Si O Si O O O O O O Si O O Si Si Si O Si O O O O Si O O O Si O O Si Si Si O Si O O O Si O Si O O O Si O O O Si O O O Hf O Hf O O Hf O O O O O Hf Hf O O O O O O Hf O Hf O O O O Hf O O O O O O Hf Hf Hf Hf O O Hf O O O Hf Hf O O O Hf O O O Hf Hf Hf O Hf O O O Hf Hf O O Hf O O O O O Hf O Tl Lu O Tl O Lu Tl Lu O O O O O Tl Lu", "tags": "0100101101011100000011111000011001011101100101010000111000100011111111112112211222121222121121121111222111121211222221222121222221211211121121111111111111111111", "positions_angstrom": [[6.141, 8.973, 7.296], [7.006, 6.408, 14.397], [9.391, 1.949, 9.056], [10.166, 5.298, 6.25], [0.914, 7.78, 9.884], [6.963, 2.756, 8.409], [8.332, 3.247, 9.215], [1.383, 8.05, 11.429], [1.742, 6.793, 5.478], [4.347, 8.721, 10.485], [8.683, 5.002, 6.856], [8.699, 0.538, 11.063], [7.827, 1.467, 12.172], [4.449, 10.329, 15.398], [5.403, 3.307, 6.451], [3.148, 7.397, 7.655], [1.824, 9.548, 7.979], [3.17, 6.574, 6.25], [3.683, 3.306, 8.429], [4.172, 9.455, 9.046], [5.192, 9.772, 11.381], [6.545, 2.381, 11.858], [5.471, 4.373, 13.295], [3.215, 3.679, 9.972], [5.181, 7.354, 10.19], [0.199, 6.823, 6.001], [8.494, 9.266, 6.572], [4.538, 7.1, 5.522], [6.724, 8.22, 5.001], [4.188, 3.124, 11.216], [9.183, 1.936, 12.947], [7.877, 6.436, 6.635], [0.592, 8.653, 8.566], [1.732, 3.244, 10.229], [10.077, 9.801, 9.05], [9.016, 0.411, 9.472], [6.602, 4.807, 14.459], [5.982, 9.594, 12.776], [7.638, 0.006, 8.81], [5.615, 3.691, 11.794], [7.103, 0.262, 13.042], [3.407, 5.007, 6.502], [8.854, 4.558, 8.43], [1.133, 6.669, 12.325], [5.357, 8.448, 5.939], [9.806, 2.935, 20.065], [4.016, 9.436, 6.281], [1.385, 1.488, 12.889], [8.147, 7.855, 5.79], [7.968, 3.675, 6.171], [6.979, 1.038, 6.463], [7.304, 10.127, 7.284], [1.975, 1.39, 14.406], [5.027, 5.794, 9.868], [6.774, 8.197, 12.597], [4.506, 4.257, 7.418], [0.11, 7.644, 7.402], [5.345, 5.358, 8.331], [4.928, 9.551, 14.011], [3.329, 9.028, 7.73], [9.567, 7.525, 5.022], [6.842, 2.643, 6.799], [8.546, 3.417, 10.771], [8.98, 6.676, 12.596], [2.991, 8.341, 11.294], [7.894, 7.473, 13.517], [3.492, 5.304, 10.145], [1.226, 2.667, 15.18], [6.037, 4.91, 10.803], [-0.156, 5.862, 12.952], [-0.155, 5.519, 14.549], [0.571, 9.202, 12.155], [9.752, 3.961, 23.888], [-0.029, 1.463, 16.653], [1.278, 8.438, 18.646], [9.75, 10.652, 22.362], [4.5, 9.534, 22.075], [6.26, 8.143, 20.056], [4.635, 6.844, 19.768], [4.5, 6.812, 21.876], [4.501, 4.282, 22.066], [6.248, 3.962, 23.885], [2.643, 2.989, 19.89], [8.0, 9.537, 22.069], [4.317, 1.932, 19.787], [6.25, 5.4, 22.356], [9.753, 6.768, 23.827], [9.748, 1.518, 23.839], [6.301, 5.574, 20.149], [0.999, 9.532, 22.07], [9.698, 5.549, 20.221], [0.594, 5.711, 18.042], [0.999, 8.06, 23.459], [2.66, 0.359, 20.207], [9.684, 3.497, 14.51], [8.001, 4.287, 22.073], [7.744, 3.305, 18.65], [9.089, 1.108, 15.224], [8.089, 5.818, 18.088], [2.748, 9.858, 18.251], [4.508, 1.561, 21.878], [8.0, 6.814, 21.873], [2.747, 9.208, 23.89], [6.316, 0.754, 20.07], [2.759, 6.034, 20.137], [4.256, 0.72, 18.218], [6.338, 4.663, 17.966], [1.0, 2.813, 23.464], [7.918, 7.049, 19.713], [4.5, 8.061, 23.462], [4.054, 8.573, 18.94], [5.072, 3.389, 18.758], [9.752, 5.398, 22.356], [2.751, 6.765, 23.831], [1.005, 6.809, 21.873], [9.748, 9.209, 23.886], [2.75, 10.646, 22.361], [9.875, 9.513, 18.622], [6.249, 6.768, 23.83], [6.25, 9.21, 23.888], [8.001, 1.566, 21.878], [1.05, 1.854, 19.799], [1.002, 4.28, 22.069], [1.006, 0.476, 18.175], [2.751, 3.959, 23.886], [2.751, 5.398, 22.356], [7.999, 8.064, 23.458], [4.502, 2.814, 23.46], [2.753, 1.517, 23.831], [8.204, 1.721, 19.738], [0.996, 1.56, 21.881], [9.668, 8.027, 19.949], [7.884, 8.87, 18.15], [6.25, 10.652, 22.363], [9.633, 4.298, 18.438], [9.773, 0.342, 20.243], [9.442, 3.462, 16.441], [8.001, 2.814, 23.465], [3.407, 9.462, 16.302], [0.695, 2.9, 18.023], [6.255, 1.519, 23.838], [-0.483, 9.439, 16.632], [5.038, 6.239, 17.896], [0.869, 6.753, 19.714], [1.122, 0.201, 15.122], [4.294, 6.908, 15.718], [-0.369, 10.372, 13.597], [8.625, 8.668, 14.356], [0.892, 7.487, 15.983], [6.056, 4.512, 15.935], [0.08, 2.627, 11.266], [2.731, 4.555, 13.431], [8.028, 9.961, 16.093], [3.572, 1.152, 14.808], [0.009, 4.305, 12.496], [8.807, 0.869, 17.934], [5.861, 10.358, 16.25], [7.878, 3.973, 14.024], [2.687, 4.241, 17.428], [5.912, 9.704, 18.62]]}, "run_times": ["melt and quench of 2 cells with the learned potential PET-MAD, 64 runs (160 atoms): 1,968 to 5,215 s each on 4 vCPUs (AMD EPYC, Intel Xeon).", "r²SCAN relaxation, 125 runs (160 atoms): 128 to 1,288 s each on 16 vCPUs (AMD EPYC, Intel Xeon).", "HSE06 single point, 4 runs (160 atoms): 514 to 918 s each on 16 vCPUs (AMD EPYC, Intel Xeon)."]}